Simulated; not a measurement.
{"formula": "PrLuSe3", "space_group": "Cmcm", "property": "relaxed structure and ground state", "method": {"name": "RPBE", "program": "our DFT code", "in_general": "The crystal is relaxed with density functional theory in our DFT code, a plane-wave PAW code, using RPBE, a GGA functional, with spin. DFT starts from a learned potential's guess (PET-MAD or PET-OMat) where that lies near the starting structure, and from the starting structure too where the guess goes far. A few collinear magnetic orders are tried wherever a moment survives, and the relaxation keeps the starting symmetry unless such an order lowers it. All this is at 0 K, for perfectly ordered crystals, without zero-point energy, spin–orbit coupling, a Hubbard U or long-range dispersion forces.", "caveats": ["Holding 4f in the core can leave false steps in formation energy against La and Lu, which keep it in the valence. We haven't measured them in RPBE. A frozen 4f shell overstates the lanthanides' contraction. In our r²SCAN tests against measured cells, insulators' volumes were typically 2% too large with Pr or Nd and 1 to 2% too small with Dy to Tm, against 0.5% too large with Y, La or Lu.", "Our PAW files hold the 4f electrons of Pr in the core, as those of a trivalent ion, so its 4f moments and levels are left out unless a method treats that shell by name."]}, "notes": ["Pr is calculated as trivalent, with its 4f electrons held in the core, so their moment and levels are left out. Its PAW file is pslibrary's, regenerated by Quantum ESPRESSO 7.5's atomic code with an added f projector that was set by agreement with VASP.", "Holding 4f in the core can leave false steps in formation energy against La and Lu, which keep it in the valence. We haven't measured them in RPBE. A frozen 4f shell overstates the lanthanides' contraction. In our r²SCAN tests against measured cells, insulators' volumes were typically 2% too large with Pr or Nd and 1 to 2% too small with Dy to Tm, against 0.5% too large with Y, La or Lu."], "structure": {"cell": {"a": 4.088, "b": 13.33, "c": 10.1}, "sites": [["Pr", "4c", 0, 0.2521, 0.25], ["Lu", "4a", 0, 0, 0], ["Se", "4c", 0, 0.9135, 0.25], ["Se", "8f", 0, 0.3576, 0.5616]], "relaxed_in": "RPBE", "starting_structure": "a measured one from the Crystallography Open Database", "before_relaxation": {"space_group": "Cmcm", "cell": {"a": 4.005, "b": 12.996, "c": 9.865}, "sites": [["Pr", "4c", 0, 0.2518, 0.25], ["Lu", "4a", 0, 0, 0], ["Se", "4c", 0, 0.9135, 0.25], ["Se", "8f", 0, 0.3562, 0.5623]]}}, "values": {"volume_Å3_per_atom": 27.52, "density_g_per_cm3": 6.67, "formation_energy_eV_per_atom": -1.781, "band_gap_eV": 0.63, "least_direct_gap_eV": 1.03, "magnetic_order_without_4f_moments": "none"}, "measured": ["Measured at 193 K: a = 4.005 Å, b = 12.996 Å and c = 9.865 Å (Jin et al., Inorganic Chemistry, 2007; COD 4338939). The relaxed volume is 7.2% larger. In the measured cell, the relaxed fractional coordinates put every atom within 0.02 Å of its measured place."], "notes_on_the_results": {"notes": ["Relaxed PrLuSe₃: space group Cmcm, 10 atoms in the primitive cell, 27.52 Å³ per atom, 6.67 g/cm³", "Neighbours: Pr has 8 Se (2 at 2.97, 4 at 3.15 and 2 at 3.45 Å). Lu has 6 Se (2 at 2.78 and 4 at 2.86 Å) [LuSe₆ octahedron, angles 86 to 94°]. Se1 has 2 Lu at 2.78 Å and 2 Pr at 2.97 Å. Se2 has 2 Lu at 2.86 Å (91° apart) and 3 Pr (2 at 3.15 and 1 at 3.45 Å).", "Formation energy: −1.781 eV per atom, from double hcp Pr (space group P6_3/mmc), hcp Lu (space group P6_3/mmc) and trigonal Se (space group P3_121).", "Magnetism: no moments survive from a start with parallel spins. Pr's 4f moment is left out, since its 4f electrons are held in the core.", "Band gap (RPBE): 0.63 eV, indirect, from Γ to the zone-boundary point k = (0, 1, 0). The least direct gap is 1.03 eV, at a point near k = (0, 0.67, 0). Here k is in the reciprocal axes of the conventional cell."]}, "run_times": {"this_calculation": ["Our DFT code, RPBE single point, 3 runs (10 atoms): from 12 s (48 k-points, spin-polarised) to 15 s (192 k-points) on 4 vCPUs (AMD EPYC), summing to 39 s.", "Our DFT code, RPBE relaxation (10 atoms, 80 k-points, 6 steps): 2.0 min on 4 vCPUs (Intel Xeon).", "Our DFT code, RPBE single point with band energies, 2 runs (10 atoms, 96 k-points): 17 s (bands at 15 k-points) and 34 s (bands at 99 k-points) on 4 vCPUs (AMD EPYC).", "Together these used 14 vCPU-minutes."]}}